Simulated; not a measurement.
{"step": "HCHO* → CH2* + O*", "face": "tetragonal MoSi₂(112)", "about": "Part of a network of reactions for the thermal atomic layer deposition of MoSi2 on itself. The slab was cut from the crystal at rev-vdW-DF2's lattice (a = 3.215, c = 7.867 Å), and is 8.3 Å thick, with its lowest 57% of atoms held and Si outermost. In rev-vdW-DF2 it had the lowest surface energy of 19 endings of 9 low-index faces that aren't polar, each in its smallest cell, at chemical potentials midway between those of the film's equilibria with its two neighbouring solids. In rev-vdW-DF2's tests of this slab with Cl, CO and an adatom, a finer k-mesh than the energies' moved an energy of adsorption by up to 0.02 eV (1.8%), a wider cell (where the site was the same) by 0.03 eV (2.3%), and more held layers by 0.09 eV (7.4%), where the percentages are of those energies' mean size. Its outer atoms shift off their symmetric places, in patterns that lie within 0.02 eV a cell of one another. The film is taken to be this form of the crystal, though it may grow in another, or be amorphous.", "method": "Plane-wave PAW DFT in our DFT code. rev-vdW-DF2 made the structures and vibrations, from starts that learned potentials proposed, and r²SCAN+rVV10, optB88-vdW and RPBE are single points on those structures. optB88-vdW is close kin to rev-vdW-DF2, so their agreement shows little, and RPBE has no dispersion, so it binds large fragments too weakly. A star marks what is adsorbed. Each fragment is alone in its cell on a clean face, where a film that grows is crowded and rough. Energies are electronic, with no zero-point energy unless they say so. The slab is Mo24Si60, with its lowest 48 atoms held, in a cell of 1.24 nm² by 25 Å, with a dipole correction. Its k-mesh is 2×2 shifted for structures and 3×3 for energies, which are extrapolated from a Gaussian smearing of 0.2 eV. Each energy had a search for lower electronic states. rev-vdW-DF2's also tested for a magnet, and the other methods have spin only where it found one. Wavenumbers are with the slab held still, so by the reduced mass the stretch of a bond to one of its atoms is too low, by up to about half where that atom is much the lighter. Reactants and products are each at their lowest found, and apart, from runs that aren't among those timed here. Free molecules and solids were relaxed in rev-vdW-DF2 too, in cells and meshes of their own, and each method has one cutoff for them and the slab. Atoms count as bonded within 1.22 times the sum of their covalent radii plus 0.1 Å, and hollows of different stacking aren't told apart.", "search": "The learned potential PET-MAD began 18 scans and 40 guesses with the bonds half made, and refined the lowest, which it also tried at 24 other places. Another learned potential climbed from 32 copies of the lowest tops. DFT tried 2 of the lowest paths, and a lower one may exist. Moves between sites and conformers are taken to be faster than the step. One calculator jumped between all these structures, which is the likely cause of any warning on its trajectory's energy.", "known_errors": ["Against 15 barriers of small molecules on Ru, Rh, Ir and NiAl, derived from measurements (three are those of functionals that match molecular beams, one of them RPBE), the mean absolute error was 0.41 eV (46% of the mean size) in rev-vdW-DF2, 0.50 (55%) in r²SCAN+rVV10, 0.35 (39%) in optB88-vdW and 0.16 (18%) in RPBE. On average rev-vdW-DF2 put the 7 from the gas 0.56 eV (77%) too low, the 5 splittings on the surface 0.29 eV (31%) too low and the 3 recombinations 0.28 eV (22%) too high. In rev-vdW-DF2, 29 differences between them of over 0.2 eV (0.87 on average) were 58% off, and 86% had the right sign. So rev-vdW-DF2 missed our pass mark (0.2 eV and 25%, with differences under 50% off and 85% right in sign). RPBE met it. Trends between faces are barely tested. No measured case had a halogen, a precursor or a large ligand, or was on Mo or a silicide.", "A random 162 steps were searched again on PET-MAD alone, about three times as hard and from another seed. In rev-vdW-DF2 its top was over 0.1 eV lower (about 14% of a typical barrier) in 24, and that much higher in 11. Only 10 of the lower ones were converged saddles that lead to the products, and those were at most 0.5 eV lower.", "As a test of the program alone, VASP made r²SCAN+rVV10 single points on the same structures for 1099 steps of smaller fragments without spin. Its barriers differed from our DFT code's by a mean 0.004 eV (0.6% of their mean size), and by at most 0.03."], "outcome": "The top is a saddle that was converged on DFT's forces, with a negative curvature along its mode. DFT relaxations from its two sides gave the structures before and after it. Those could stop at 0.05 eV/Å, so either may be a shelf and no true minimum.", "top_above_the_reactants_eV": {"rev-vdW-DF2": 0.86, "r²SCAN+rVV10": 0.98, "optB88-vdW": 0.83, "RPBE": 0.94, "range": "0.15 eV, 17% of their mean size (0.15 eV without RPBE)"}, "top_above_the_free_molecule_eV": {"rev-vdW-DF2": -0.93, "r²SCAN+rVV10": -1.03, "optB88-vdW": -0.99, "RPBE": -0.24, "range": "0.79 eV, 99% of their mean size (0.10 eV without RPBE)", "signs": "agree"}, "reaction_energy_eV": {"rev-vdW-DF2": -0.84, "r²SCAN+rVV10": -0.91, "optB88-vdW": -0.87, "RPBE": -0.68, "range": "0.23 eV, 28% of their mean size (0.07 eV without RPBE)", "signs": "agree"}, "rates": {"about": "By transition-state theory, at kT/h over the highest in free energy of the top and the two sides, with no tunnelling, diffusion or count of equivalent paths. Where two fragments meet, a constant is per site, and is to be multiplied by both coverages. The adsorbate's atoms vibrate harmonically on a rigid slab, with imaginary modes and those under 50 cm⁻¹ raised to that, which understates the entropy of what is loosely bound.", "°C": [200, 300, 400], "forward": {"rev-vdW-DF2_zero_point_change_to_the_top_eV": -0.09, "rev-vdW-DF2_prefactor_over_the_top_at_300_°C_per_s": "8.5e+12", "log10_rate_constant_per_s": {"rev-vdW-DF2": [4.6, 6.1, 7.2], "r²SCAN+rVV10": [3.4, 5.1, 6.3], "optB88-vdW": [5.0, 6.4, 7.5], "RPBE": [3.7, 5.4, 6.6], "range": [1.6, 1.3, 1.2], "range_without_RPBE": [1.6, 1.3, 1.2]}}, "backward": {"rev-vdW-DF2_zero_point_change_to_the_top_eV": -0.04, "rev-vdW-DF2_prefactor_over_the_top_at_300_°C_per_s": "1.5e+13", "log10_rate_constant_per_s": {"rev-vdW-DF2": [-4.6, -1.5, 0.8], "r²SCAN+rVV10": [-6.5, -3.0, -0.6], "optB88-vdW": [-4.6, -1.5, 0.8], "RPBE": [-3.8, -0.8, 1.3], "range": [2.7, 2.2, 1.9], "range_without_RPBE": [1.9, 1.5, 1.4]}}, "from_the_gas": {"about": "Of an ideal gas that is trapped at every collision, and then either leaves or takes this step, on 15 sites a nm².", "collisions_per_site_and_s_at_10_Pa": [15000.0, 13000.0, 12000.0], "log10_chance_per_collision": {"rev-vdW-DF2": [0.0, 0.0, 0.0], "r²SCAN+rVV10": [0.0, 0.0, 0.0], "optB88-vdW": [0.0, 0.0, 0.0], "RPBE": [-2.0, -2.3, -2.5], "range": [2.0, 2.3, 2.5], "range_without_RPBE": [0.0, 0.0, 0.0]}}}, "in_rev-vdW-DF2": {"apart": {"HCHO*": "C to 1 Si; O to 1 Si", "CH2*": "C to 2 Si", "O*": "O to 1 Mo and 2 Si"}, "along_the_path": {"before": {"eV_against_the_top_on_the_structures_mesh": -0.86, "parting_C1–O4_Å": 1.45, "bonded": "C to 1 Si; O to 1 Si"}, "top": {"eV_against_the_top_on_the_structures_mesh": 0.0, "parting_C1–O4_Å": 1.99, "bonded": "C to 1 Si; O to 2 Si"}, "after": {"eV_against_the_top_on_the_structures_mesh": -1.59, "parting_C1–O4_Å": 4.49, "bonded": "C to 2 Si; O to 2 Si"}}, "at_the_top": {"bonds_to_the_slab_Å": {"C1–Si(s)": [1.87], "O4–Si(s)": [1.73, 1.87]}, "own_bonds_Å": {"C1–H2": 1.09, "C1–H3": 1.09}, "bader_charge_e": -1.91, "bader_charges_e": {"C1": -0.62, "H2": 0.06, "H3": 0.06, "O4": -1.42}, "work_function_eV": {"clean": 4.58, "with_it": 4.36}, "largest_move_of_a_slab_atom_Å": 0.51, "wavenumbers_cm-1": "427i 154 216 300 513 564 654 748 919 1331 3005 3107", "structure_Å": "C1 0.00 0.00 1.66; H2 0.91 0.45 2.07; H3 -0.60 -0.55 2.39; O4 0.88 -1.62 0.89; Si(s) -0.75 0.76 0.13; Si(s) -0.17 -2.04 -0.41; Si(s) 2.37 -2.37 0.06"}}, "notes": ["No barrier was sought between the gas and its adsorbed state."], "doubts": ["Some of these results are doubtful; see the notes after them."], "notes_on_the_results": {"doubts": ["The top moves distant atoms of the slab by up to 0.47 Å, so its energy may include a change of the face itself."]}, "run_times": ["a search for a fragment's poses with the learned potential PET-MAD (88 atoms): 297 s on 16 vCPUs (AMD EPYC).", "a search for a step's saddles with the learned potential PET-MAD (88 atoms): 1,124 s on 16 vCPUs (AMD EPYC).", "rev-vdW-DF2 search for a saddle and its ends in our DFT code, with the learned potential PET-MAD choosing the steps (88 atoms): 953 s on 16 vCPUs (AMD EPYC).", "rev-vdW-DF2 relaxation of a slab in our DFT code (84 atoms): 23 s on 16 vCPUs (AMD EPYC).", "rev-vdW-DF2 single point on a slab in our DFT code, with a search for lower electronic states, 3 runs (84 to 88 atoms): 16 to 260 s each on 16 vCPUs (AMD EPYC).", "r²SCAN+rVV10 single point on a slab in our DFT code, with a search for lower electronic states, 2 runs (84 to 88 atoms): 92 to 147 s each on 16 vCPUs (AMD EPYC).", "optB88-vdW single point on a slab in our DFT code, with a search for lower electronic states, 2 runs (84 to 88 atoms): 29 to 48 s each on 16 vCPUs (AMD EPYC).", "RPBE single point on a slab in our DFT code, with a search for lower electronic states, 2 runs (84 to 88 atoms): 41 to 46 s each on 16 vCPUs (AMD EPYC).", "searches for saddles and their ends with a learned potential, and not DFT (88 atoms): 28 s on one shared H100.", "rev-vdW-DF2 force constants of an adsorbate by finite differences in our DFT code (88 atoms): 378 s on 16 vCPUs (AMD EPYC)."]}